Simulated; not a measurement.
{"title": "First ligand exchange, on Ge(100)-(2×1), with one OH and one H on each dimer, and every OH on the same side of the row: SiH₃(NiPr₂) binds at O–H and loses NiPr₂ as HNiPr₂", "sort": "first ligand exchange", "process": "Steps of this sort occur in a precursor's half-cycle of atomic layer deposition. These molecules and this surface are one of many combinations that were calculated for comparison, and need not be a working process.", "equation": "O–H* + SiH₃(NiPr₂) → O–SiH₃* + HNiPr₂", "notation": "A star marks what is bound to the surface. NiPr₂ is diisopropylamido.", "surface": "Ge(100)-(2×1), with one OH and one H on each dimer, and every OH on the same side of the row", "molecules": ["SiH₃(NiPr₂), (diisopropylamino)silane (DIPAS)", "HNiPr₂, diisopropylamine"], "series": [{"series": "on several surfaces: SiH₃(NiPr₂) binds at X–H and loses NiPr₂ as HNiPr₂", "what_changes": "the surface", "here": "Ge(100)-(2×1), with one OH and one H on each dimer, and every OH on the same side of the row"}], "method": {"slab": "The slab was cut from the bulk crystal, with 7 atomic layers and an H-capped back. The lowest 2 layers and their H are held. The best arrangements from annealing with the learned potential PET-MAD-S were at most 0.01 eV lower in DFT. The cell has r²SCAN+rVV10's own lattice constants. For this record DFT relaxed all but the 32 held atoms of the slab's 84 (Ge₅₆H₂₄O₄), in a periodic cell of 11.31 by 11.31 Å at 90° (1.28 nm²) that is 30 Å high.", "dft": "Plane-wave PAW DFT in our DFT code, with a cutoff of 540 eV (around which the plane waves fade out), a 2×2 mesh of k-points shifted from Γ by 0.5 and 0.5 of a step, Gaussian smearing of 0.01 eV and a dipole correction. Each gas is one molecule in a box, at the same cutoff. Structures were converged on r²SCAN+rVV10's own forces, to 0.03 eV/Å unless a doubt says otherwise, by our optimiser, in which a learned potential only chooses the next point. Each energy is then a single point with a search for lower electronic states, magnetic ones included. The values in HSE06-D3(BJ), rev-vdW-DF2, RPBE and ωB97M-V are such single points on r²SCAN+rVV10's structures, and not those methods' own minima or saddles. RPBE has no dispersion term, so can put a state that dispersion binds, as it does a large adsorbed molecule, far too high.", "search": "Paths were searched with the potential PET-MAD (PET-MAD-S 1.6, learned from r²SCAN without spin), with D3(BJ) added. From 1 choice of reacting atoms it relaxed 220 poses with the bonds half made, tried to climb from 32 of them to saddles, and drove the bonds from 20 other starts, and found 49 paths, repeats included. A second learned potential made 140 further searches for saddles and relaxed 200 poses of the adsorbed gas. 8 of the lowest paths were then tried in DFT. The record gives one that runs downhill from the gas if there is one, and otherwise the lowest, preferring those without side reactions. Each saddle has a negative curvature in DFT, and was followed down on both sides. A lower path, or another reaction altogether, may exist. Any barrier between the gas and the path's start wasn't searched for in DFT.", "clusters": "A value “on a cluster” is the slab's in ωB97M-V, plus the named method's less ωB97M-V's on C6H21GeNOSi, which is cut from each structure around the reacting atoms, with H on its 3 cut bonds. A gas is its own cluster. Those runs are our DFT code's, all-electron and scalar-relativistic, with the functionals in x2c-TZVPPall with added diffuse functions, and with no counterpoise correction. CCSD(T) is on restricted Hartree–Fock orbitals, with a frozen core and frozen natural orbitals, in x2c-TZVPPall, and MP2 adds the step to x2c-QZVPPall with diffuse functions, without extrapolating. Whatever the cluster leaves out, such as most of a molecule's binding by dispersion, stays the hybrid's. As a test of the cut, the change from r²SCAN+rVV10 to ωB97M-V in the barrier differs by 0.05 eV between cluster and slab, or 9% of that value.", "zero_point_terms": "They are harmonic, from the vibrations of 12 atoms at and around the reacting bonds, with all the others held. Each is for r²SCAN+rVV10's own states, and needn't suit a method whose value is between others. None is given for a value whose free molecule isn't wholly among those atoms.", "warnings": "The optimiser's points go through the program's interface for dynamics, which can warn of a trajectory's energy whenever the search jumps to an unrelated structure. A real change of electronic state at a given structure shows against its single point, and is then listed as a doubt."}, "known_errors": ["This sort of step missed our check against measurements. Against 4 measured apparent activation energies, of silanes with silica's OH and of water with Al–CH₃, with zero-point terms added, r²SCAN+rVV10 was off by 0.27 eV on average (31% of their mean size), and too low in 2. On the same structures the error was 0.26 eV (30%) in HSE06-D3(BJ), 0.28 eV (33%) in rev-vdW-DF2, 0.48 eV (56%) in RPBE. Of 5 differences over 0.3 eV between those cases, r²SCAN+rVV10 had the right sign in 3, and was off by 0.45 eV (55%) on average. One reference was measured in supercritical CO₂, and one is our slope through two measured rates. No barrier of a metal precursor, or on a nitride, was checked. As a rough test of energies, one molecule's ligand exchanges in r²SCAN+rVV10 released this share of a whole cycle's measured heat, which includes the film's condensation: 72% for Al₂O₃.", "In 97 random steps of this kind, searched with one potential, a second search with twice the tries found a path more than 0.1 eV lower, or one with no barrier, in 16, where barriers averaged 0.9 eV. Three slower ones hadn't ended, and neither search can find a mechanism that wasn't among its routes.", "On our structures, mostly of non-metals, VASP's single points repeated 133 of r²SCAN+rVV10's barriers to 0.008 eV on average (1% of their mean size), and 159 reaction energies to 0.012 eV (1%). A finer k-mesh moved such values by under 0.01 eV on average (under 1%), and by 0.17 eV at most.", "Energies are electronic ones, extrapolated to no smearing, with no zero-point, thermal or entropy terms and no spin–orbit coupling. They hold for this slab and coverage, and the slab's size wasn't varied for this case."], "doubts": ["Some of these results are doubtful; see the notes after them."], "reacting_bonds": {"site_and_mechanism": "at an OH bonded to one Ge, with that group's own hydrogen", "bonds_to_form": ["H82–N92", "Si85–O81"], "bonds_to_break": ["O81–H82"], "bonds_free_to_break_or_stay": ["Si85–N92"]}, "outcome": "One saddle was found on the path.", "values": [{"quantity": "barrier", "definition": "The energy of the saddle less that of the adsorbed complex. The path itself starts 0.06 eV above the latter, and no barrier between those two was calculated.", "eV": {"r²SCAN+rVV10": 0.5, "CCSD(T) on a cluster": 0.59, "HSE06-D3(BJ)": 0.53, "rev-vdW-DF2": 0.43, "RPBE": 0.56, "ωB97M-V": 0.6}, "agreement": "The slab's 4 methods with dispersion span 0.17 eV, or 34% of r²SCAN+rVV10's value.", "zero_point_term_to_add_eV": {"r²SCAN+rVV10": 0.02}}, {"quantity": "saddle's energy from the gas", "definition": "The energy of the saddle less that of the reactants apart. It's negative where the saddle lies below the gas's level.", "eV": {"r²SCAN+rVV10": -0.26, "CCSD(T) on a cluster": -0.2, "HSE06-D3(BJ)": -0.23, "rev-vdW-DF2": -0.26, "RPBE": 0.99, "ωB97M-V": -0.18}, "agreement": "The slab's 4 methods with dispersion agree on the sign, and span 0.08 eV, or 31% of r²SCAN+rVV10's value. RPBE, without dispersion, has the opposite sign to r²SCAN+rVV10."}, {"quantity": "reverse barrier", "definition": "The energy of the saddle less that of the path's end.", "eV": {"r²SCAN+rVV10": 0.35, "CCSD(T) on a cluster": 0.4, "HSE06-D3(BJ)": 0.4, "rev-vdW-DF2": 0.25, "RPBE": 0.38, "ωB97M-V": 0.42}, "agreement": "The slab's 4 methods with dispersion span 0.17 eV, or 49% of r²SCAN+rVV10's value.", "zero_point_term_to_add_eV": {"r²SCAN+rVV10": -0.05}}, {"quantity": "largest rise", "definition": "Each method's own largest rise from one state to a later one, between the reactants and the products, among the states that it calculated. In r²SCAN+rVV10 it's from the adsorbed complex to the saddle.", "eV": {"r²SCAN+rVV10": 0.5, "CCSD(T) on a cluster": 0.59, "HSE06-D3(BJ)": 0.53, "rev-vdW-DF2": 0.43, "RPBE": 0.99, "ωB97M-V": 0.6}, "agreement": "The slab's 4 methods with dispersion span 0.17 eV, or 34% of r²SCAN+rVV10's value.", "zero_point_term_to_add_eV": {"r²SCAN+rVV10": 0.02}}, {"quantity": "adsorption energy", "definition": "The energy of the adsorbed complex less that of the reactants apart. It's negative where the gas binds, before it reacts. Only places near the reacting sites were searched.", "eV": {"r²SCAN+rVV10": -0.76, "CCSD(T) on a cluster": -0.78, "HSE06-D3(BJ)": -0.76, "rev-vdW-DF2": -0.69, "RPBE": 0.43, "ωB97M-V": -0.78}, "agreement": "The slab's 4 methods with dispersion agree on the sign, and span 0.09 eV, or 12% of r²SCAN+rVV10's value. RPBE, without dispersion, has the opposite sign to r²SCAN+rVV10."}, {"quantity": "reaction energy", "definition": "The energy of the products apart less that of the reactants apart. It's negative where the step releases energy. The surface after was relaxed from this path's end, and may not be in its lowest form.", "eV": {"r²SCAN+rVV10": -0.71, "CCSD(T) on a cluster": -0.75, "HSE06-D3(BJ)": -0.73, "rev-vdW-DF2": -0.66, "RPBE": -0.6, "ωB97M-V": -0.72}, "agreement": "The slab's 4 methods with dispersion agree on the sign, and span 0.07 eV, or 10% of r²SCAN+rVV10's value. RPBE, without dispersion, has the same sign as r²SCAN+rVV10."}, {"quantity": "reaction energy to the lowest product found", "definition": "The same equation's energy, to the lowest product of a separate search over sites and conformers, which a learned potential proposed and DFT relaxed. No path to that product was calculated. This case's series take this value. Its route or site, before it relaxed: at an OH bonded to one Ge, with that group's own hydrogen. In it O81 is bonded to Si85 and Ge55; Si85 is bonded to H88, H86, H87 and O81. It's the lower of the two in r²SCAN+rVV10, but in RPBE the product of the plain reaction energy lies lower.", "eV": {"r²SCAN+rVV10": -0.77, "HSE06-D3(BJ)": -0.81, "rev-vdW-DF2": -0.71, "RPBE": -0.51, "ωB97M-V": -0.8}, "agreement": "The slab's 4 methods with dispersion agree on the sign, and span 0.10 eV, or 13% of r²SCAN+rVV10's value. RPBE, without dispersion, has the same sign as r²SCAN+rVV10."}, {"quantity": "reaction energy before anything leaves", "definition": "The energy of the path's end less that of the reactants apart.", "eV": {"r²SCAN+rVV10": -0.61, "CCSD(T) on a cluster": -0.59, "HSE06-D3(BJ)": -0.62, "rev-vdW-DF2": -0.5, "RPBE": 0.61, "ωB97M-V": -0.6}, "agreement": "The slab's 4 methods with dispersion agree on the sign, and span 0.12 eV, or 20% of r²SCAN+rVV10's value. RPBE, without dispersion, has the opposite sign to r²SCAN+rVV10."}, {"quantity": "desorption energy of what leaves", "definition": "The energy of the products apart less that of the path's end. It includes the surface's relaxation afterwards, and no barrier to it was searched for.", "eV": {"r²SCAN+rVV10": -0.1, "CCSD(T) on a cluster": -0.16, "HSE06-D3(BJ)": -0.11, "rev-vdW-DF2": -0.15, "RPBE": -1.21, "ωB97M-V": -0.12}, "agreement": "The slab's 4 methods with dispersion agree on the sign, and span 0.05 eV. RPBE, without dispersion, has the same sign as r²SCAN+rVV10."}], "rate_constants": {"about": "log₁₀ of rates in s⁻¹ over one saddle at one site, by harmonic transition-state theory. Each takes its method's energies, and r²SCAN+rVV10's quantum vibrations of the atoms that the zero-point terms cover, with those under 50 cm⁻¹ raised to that. The spread is that of the methods with dispersion. It isn't the whole error, since tunnelling, other paths, anharmonic motion and the other atoms' entropy are left out. None is given where a barrier is too low for the theory, or from a molecule that the method binds by under 3kT. They haven't been checked against measurements, and aren't rates of growth or etching.", "tables": [{"of": "From the adsorbed complex over the saddle. The molecule can desorb instead, so this doesn't rank gases by how readily they react.", "rates": [{"celsius": 100, "log10_per_second": {"r²SCAN+rVV10": 5.2, "CCSD(T) on a cluster": 4.0, "HSE06-D3(BJ)": 4.8, "rev-vdW-DF2": 6.1, "RPBE": null, "ωB97M-V": 3.8}, "spread_in_decades": 2.3}, {"celsius": 200, "log10_per_second": {"r²SCAN+rVV10": 6.7, "CCSD(T) on a cluster": 5.7, "HSE06-D3(BJ)": 6.3, "rev-vdW-DF2": 7.4, "RPBE": null, "ωB97M-V": 5.5}, "spread_in_decades": 1.9}, {"celsius": 300, "log10_per_second": {"r²SCAN+rVV10": 7.6, "CCSD(T) on a cluster": 6.8, "HSE06-D3(BJ)": 7.3, "rev-vdW-DF2": 8.2, "RPBE": null, "ωB97M-V": 6.7}, "spread_in_decades": 1.5}, {"celsius": 400, "log10_per_second": {"r²SCAN+rVV10": 8.2, "CCSD(T) on a cluster": 7.6, "HSE06-D3(BJ)": 8.0, "rev-vdW-DF2": 8.7, "RPBE": null, "ωB97M-V": 7.4}, "spread_in_decades": 1.3}]}]}, "states": {"about": "All of these are r²SCAN+rVV10's, unless a key names another method. An atom's number is its place in the cell, and a bonded neighbour is any atom within about 1.3 times the sum of the covalent radii, which at a saddle can be a mere contact. Energies count from the surface before the step, with any arriving gas far away. An imaginary wavenumber is from DFT's curvature along a direction that the optimiser's model gave, so its size is a lower limit. Stiff vibrations are the harmonic ones above 1300 cm⁻¹, of the atoms around the reacting bonds alone. Bader's charges are left out where their basins were doubtful, and on a slab with covalent bonds between like atoms, where their signs can mislead. Löwdin's are on another scale, and are too positive by the electrons that their orbitals miss, as their mean shows. A slab's gap and edges are those of the whole thin slab at its k-points, surface states and underside included, so they aren't the material's own. Those points omit Γ, so they can overstate even the slab's gap, and serve only to compare states. Where a molecule has no bound empty level, its LUMO is a state of its box. The dipole is the whole cell's, and is positive where its positive end is on top.", "in_order": [{"state": "the surface before the step", "is": "a minimum", "lengths_Å": {"O81–H82": 0.96}, "stiff_vibrations_per_cm": [3786], "bonded_neighbours_Å": {"O81": "H82 0.96, Ge55 1.80", "H82": "O81 0.96"}, "loewdin_charges_e": {"O81": -0.72, "H82": 0.42, "mean of all atoms": 0.03}, "gap_eV": {"r²SCAN+rVV10": 1.4, "HSE06-D3(BJ)": 1.8}, "band_edges_from_the_vacuum_eV": {"r²SCAN+rVV10": {"highest_filled": -5.07, "lowest_empty": -3.67}, "HSE06-D3(BJ)": {"highest_filled": -5.31, "lowest_empty": -3.5}}, "dipole_e_Å": -0.13}, {"state": "the arriving gas", "is": "a molecule of SiC₆H₁₇N", "lengths_Å": {"Si85–N92": 1.72}, "stiff_vibrations_per_cm": [1375, 1408, 2146, 2210, 2216, 3000, 3030], "bonded_neighbours_Å": {"Si85": "H87 1.48, H88 1.48, H86 1.49, N92 1.72", "N92": "C90 1.47, C93 1.47, Si85 1.72"}, "loewdin_charges_e": {"Si85": 0.83, "N92": -0.51, "mean of all atoms": 0.03}, "homo_lumo_gap_eV": {"r²SCAN+rVV10": 4.97, "HSE06-D3(BJ)": 5.33}}, {"state": "the adsorbed complex", "is": "a minimum off the path, the lowest that was found with the gas whole, which may lie at another site", "energy_eV": -0.76, "lengths_Å": {"Si85–N92": 1.74, "N92–H82": 1.84, "Si85–H82": 2.6}, "stiff_vibrations_per_cm": [1377, 1404, 2178, 2232, 2235, 2991, 3077, 3168], "bonded_neighbours_Å": {"H82": "O81 0.99", "Si85": "H87 1.48, H88 1.48, H86 1.49, N92 1.74", "N92": "C93 1.49, C90 1.49, Si85 1.74"}, "loewdin_charges_e": {"H82": 0.36, "Si85": 0.81, "N92": -0.49, "mean of all atoms": 0.03}, "gap_eV": {"r²SCAN+rVV10": 1.4, "HSE06-D3(BJ)": 1.8}, "dipole_e_Å": 0.07}, {"state": "the path's start", "is": "a minimum", "energy_eV": -0.69, "lengths_Å": {"H82–N92": 1.8, "Si85–O81": 3.35, "O81–H82": 0.99, "Si85–N92": 1.74}}, {"state": "the saddle", "is": "a saddle", "energy_eV": -0.26, "lengths_Å": {"H82–N92": 1.08, "Si85–O81": 2.42, "O81–H82": 1.53, "Si85–N92": 1.85}, "angles_deg": {"O81–H82–N92": 140, "Si85–N92–H82": 91, "H82–O81–Si85": 61, "N92–Si85–O81": 69}, "imaginary_wavenumber_per_cm": 114, "bonded_neighbours_Å": {"O81": "Ge55 1.75", "H82": "N92 1.08", "Si85": "H88 1.47, H87 1.47, H86 1.50, N92 1.85", "N92": "H82 1.08, C93 1.51, C90 1.51, Si85 1.85"}, "loewdin_charges_e": {"O81": -0.81, "H82": 0.33, "Si85": 0.83, "N92": -0.36, "mean of all atoms": 0.03}, "gap_eV": {"r²SCAN+rVV10": 1.35, "HSE06-D3(BJ)": 1.75}, "dipole_e_Å": 0.49}, {"state": "the path's end", "is": "a minimum", "energy_eV": -0.61, "lengths_Å": {"H82–N92": 1.02, "Si85–O81": 1.79, "O81–H82": 2.09, "Si85–N92": 1.97}, "bonded_neighbours_Å": {"O81": "Ge55 1.78, Si85 1.79", "H82": "N92 1.02", "Si85": "H87 1.50, H88 1.51, H86 1.53, O81 1.79, N92 1.97", "N92": "H82 1.02, C93 1.51, C90 1.52, Si85 1.97"}, "loewdin_charges_e": {"O81": -0.81, "H82": 0.33, "Si85": 0.89, "N92": -0.33, "mean of all atoms": 0.03}, "gap_eV": {"r²SCAN+rVV10": 1.39, "HSE06-D3(BJ)": 1.79}, "dipole_e_Å": 0.2}, {"state": "the surface after the step", "is": "a minimum", "lengths_Å": {"Si85–O81": 1.64}, "stiff_vibrations_per_cm": [2193, 2198, 2237], "bonded_neighbours_Å": {"O81": "Si85 1.64, Ge55 1.80", "Si85": "H86 1.48, H87 1.49, H88 1.49, O81 1.64"}, "loewdin_charges_e": {"O81": -0.78, "Si85": 0.97, "mean of all atoms": 0.03}, "gap_eV": {"r²SCAN+rVV10": 1.4, "HSE06-D3(BJ)": 1.8}, "band_edges_from_the_vacuum_eV": {"r²SCAN+rVV10": {"highest_filled": -5.15, "lowest_empty": -3.75}, "HSE06-D3(BJ)": {"highest_filled": -5.38, "lowest_empty": -3.58}}, "dipole_e_Å": -0.19}, {"state": "the leaving gas", "is": "a molecule of C₆H₁₅N", "lengths_Å": {"H82–N92": 1.02}, "stiff_vibrations_per_cm": [1307, 1338, 1347, 1493, 2902, 3012, 3470], "bonded_neighbours_Å": {"H82": "N92 1.02", "N92": "H82 1.02, C93 1.46, C90 1.46"}, "loewdin_charges_e": {"H82": 0.28, "N92": -0.43, "mean of all atoms": 0.03}, "homo_lumo_gap_eV": {"r²SCAN+rVV10": 5.03, "HSE06-D3(BJ)": 5.45}}]}, "structures": {"about": "Positions in Å of the reacting groups and the atoms that hold them, with the vacuum along +z. The slab is periodic in its plane, so two bonded atoms may be printed a cell apart. The minima and saddles are r²SCAN+rVV10's.", "the path's start": "Ge55 0.62 -0.46 15.27; O81 0.56 0.48 16.80; H82 0.02 0.17 17.57; Si85 0.41 -1.24 19.67; H86 0.07 -2.04 20.87; H87 1.63 -0.44 19.97; H88 0.68 -2.18 18.55; C89 -2.75 0.00 17.51; C90 -2.04 -0.85 18.57; C91 -3.04 -1.30 19.63; N92 -0.84 -0.17 19.11; C93 -1.10 1.11 19.84; C94 -1.00 0.96 21.36; C95 -0.18 2.22 19.34; H96 -3.31 0.83 17.94; H97 -2.04 0.41 16.78; H98 -3.47 -0.64 16.98; H99 -1.67 -1.75 18.07; H100 -3.48 -0.44 20.14; H101 -2.56 -1.94 20.38; H102 -3.84 -1.87 19.16; H103 -2.13 1.39 19.60; H104 0.03 0.74 21.66; H105 -1.64 0.15 21.72; H106 -1.30 1.88 21.85; H107 -0.32 2.40 18.27; H108 -0.38 3.15 19.88; H109 0.87 1.96 19.50", "the saddle": "Ge55 0.66 -0.44 15.33; O81 0.63 0.32 16.90; H82 -0.59 0.58 17.78; Si85 0.60 -0.56 19.16; H86 0.36 -1.00 20.56; H87 1.76 0.35 19.23; H88 0.70 -1.81 18.39; C89 -3.08 -0.01 17.53; C90 -2.12 -0.60 18.54; C91 -2.81 -1.01 19.83; N92 -0.96 0.35 18.77; C93 -1.26 1.64 19.47; C94 -0.97 1.59 20.96; C95 -0.49 2.77 18.80; H96 -3.65 0.83 17.93; H97 -2.55 0.33 16.63; H98 -3.78 -0.79 17.23; H99 -1.67 -1.49 18.09; H100 -3.34 -0.17 20.29; H101 -2.11 -1.43 20.55; H102 -3.55 -1.78 19.58; H103 -2.33 1.81 19.32; H104 0.10 1.50 21.15; H105 -1.47 0.76 21.46; H106 -1.31 2.52 21.42; H107 -0.71 2.82 17.73; H108 -0.77 3.72 19.25; H109 0.59 2.64 18.91", "the path's end": "Ge55 0.64 -0.48 15.28; O81 0.50 0.25 16.89; H82 -1.30 0.79 17.82; Si85 0.46 -0.70 18.40; H86 0.16 -1.35 19.75; H87 1.82 -0.21 18.79; H88 0.27 -1.99 17.64; C89 -3.57 0.09 18.32; C90 -2.34 -0.51 18.99; C91 -2.60 -0.82 20.46; N92 -1.15 0.40 18.75; C93 -1.02 1.60 19.65; C94 -0.19 1.33 20.89; C95 -0.43 2.75 18.86; H96 -3.85 1.05 18.75; H97 -3.40 0.23 17.25; H98 -4.41 -0.60 18.42; H99 -2.10 -1.45 18.48; H100 -2.89 0.06 21.02; H101 -1.73 -1.28 20.92; H102 -3.42 -1.53 20.51; H103 -2.04 1.87 19.94; H104 0.84 1.10 20.62; H105 -0.57 0.50 21.49; H106 -0.19 2.23 21.51; H107 -0.99 2.95 17.94; H108 -0.44 3.66 19.46; H109 0.61 2.55 18.58"}, "notes_on_the_results": {"doubts": ["The products apart lie below the path's end, so the surface or the molecule has rearranged, and the desorption energy is no plain binding energy.", "At the path's end what is to leave is still bonded to an overfull atom (Si85–N92). No sound way on from there was found, so a higher saddle may follow."]}, "run_times": ["search for the step's paths with the learned potential PET-MAD and D3(BJ) (109 atoms): 2,709 s on 16 vCPUs (AMD EPYC).", "first guesses at the step's saddles with the learned potential PET-MAD and D3(BJ) (109 atoms): 327 s on 16 vCPUs (AMD EPYC).", "searches for saddles and their ends with a learned potential, and not DFT, 3 runs (109 atoms): 14 to 45 s each on one shared H100.", "turning groups about their bonds, with no energies: 4 s on 4 vCPUs (AMD EPYC).", "relaxations with a learned potential, and not DFT, 2 runs (87 to 109 atoms): 13 to 24 s each on one shared H100.", "checks of the proposed structures with the learned potential PET-MAD and D3(BJ), 2 runs (109 atoms): 104 to 262 s each on 8 vCPUs (AMD EPYC, Intel Xeon).", "r²SCAN+rVV10 relaxation in our DFT code, with the learned potential PET-MAD choosing the steps, 11 runs (84 to 109 atoms): 74 to 741 s each on 16 vCPUs (AMD EPYC, AMD EPYC 9755, Intel Xeon, Intel Xeon 6975P-C).", "r²SCAN+rVV10 single point in our DFT code, with a search for lower electronic states, 14 runs (84 to 109 atoms): 140 to 469 s each on 16 vCPUs (AMD EPYC, Intel Xeon).", "r²SCAN+rVV10 relaxation of a molecule in our DFT code, with the learned potential PET-MAD choosing the steps, 3 runs (22 to 25 atoms): 28 to 45 s each on 8 vCPUs (AMD EPYC).", "r²SCAN+rVV10 single point of a molecule in our DFT code, with a search for lower electronic states, 3 runs (22 to 25 atoms): 30 to 52 s each on 8 vCPUs (AMD EPYC).", "r²SCAN+rVV10 search for saddles and their ends in our DFT code, with the learned potential PET-MAD choosing the steps, 2 runs (109 atoms): 1,098 to 4,305 s each on 16 vCPUs (AMD EPYC, Intel Xeon 6975P-C).", "search for the lowest product with the learned potential PET-MAD and D3(BJ) (109 atoms): 473 s on 16 vCPUs (Intel Xeon).", "rev-vdW-DF2 single point in our DFT code, with a search for lower electronic states, 2 runs (84 to 87 atoms): 96 to 133 s each on 16 vCPUs (AMD EPYC).", "RPBE single point in our DFT code, with a search for lower electronic states, 2 runs (84 to 87 atoms): 112 to 120 s each on 16 vCPUs (AMD EPYC).", "HSE06-D3(BJ) single point in our DFT code, with a search for lower electronic states (87 atoms): 659 s on 16 vCPUs (AMD EPYC).", "ωB97M-V single point in our DFT code, with a search for lower electronic states (87 atoms): 3,707 s on 16 vCPUs (AMD EPYC).", "rev-vdW-DF2 single point of a molecule in our DFT code, with a search for lower electronic states, 2 runs (22 to 25 atoms): 30 to 49 s each on 8 vCPUs (AMD EPYC, Intel Xeon).", "RPBE single point of a molecule in our DFT code, with a search for lower electronic states, 2 runs (22 to 25 atoms): 18 to 41 s each on 8 vCPUs (AMD EPYC, Intel Xeon).", "HSE06-D3(BJ) single point of a molecule in our DFT code, with a search for lower electronic states (25 atoms): 13 s on one H200.", "ωB97M-V single point of a molecule in our DFT code, with a search for lower electronic states (25 atoms): 18 s on one H200.", "HSE06-D3(BJ) single point of a molecule in our DFT code, with a search for lower electronic states (22 atoms): 103 s on 16 vCPUs (Intel Xeon).", "ωB97M-V single point of a molecule in our DFT code, with a search for lower electronic states (22 atoms): 77 s on 16 vCPUs (Intel Xeon).", "HSE06-D3(BJ) single point in our DFT code, with a search for lower electronic states (84 atoms): 27 s on one H200.", "ωB97M-V single point in our DFT code, with a search for lower electronic states (84 atoms): 67 s on one H200.", "rev-vdW-DF2 single points on 4 structures in our DFT code, with a search for lower electronic states (109 atoms): 559 s on 16 vCPUs (Intel Xeon 6975P-C).", "RPBE single points on 4 structures in our DFT code, with a search for lower electronic states (109 atoms): 723 s on 16 vCPUs (Intel Xeon).", "HSE06-D3(BJ) single points on 4 structures in our DFT code, with a search for lower electronic states (109 atoms): 6,272 s on 16 vCPUs (Intel Xeon).", "a run of our DFT code that needed more memory (87 atoms): 981 s on 16 vCPUs (AMD EPYC).", "ωB97M-V single points on 4 structures in our DFT code, with a search for lower electronic states (109 atoms): 275 s on one H100.", "r²SCAN+rVV10 force constants by finite differences in our DFT code, 5 runs (84 to 109 atoms): 534 to 3,093 s each on 16 vCPUs (AMD EPYC, AMD EPYC 9R45, Intel Xeon).", "r²SCAN+rVV10 force constants by finite differences in our DFT code, 2 runs (22 to 25 atoms): 354 to 403 s each on 8 vCPUs (AMD EPYC, Intel Xeon).", "single points of a molecule or a capped cluster in HSE06-D3(BJ), ωB97M-V, r²SCAN+rVV10, in a triple-zeta basis, in our DFT code, 7 runs (6 to 31 atoms): 6 to 86 s each on 8 vCPUs (AMD EPYC, Intel Xeon).", "CCSD(T) of a molecule or a capped cluster in a triple-zeta basis, with MP2 in a quadruple-zeta one, in our DFT code, 2 runs (6 to 9 atoms): 14 to 59 s each on 8 vCPUs (AMD EPYC, Intel Xeon).", "CCSD(T) of a molecule or a capped cluster in a triple-zeta basis, with MP2 in a quadruple-zeta one, in our DFT code, 2 runs (22 to 25 atoms): 139 to 270 s each on 16 vCPUs (AMD EPYC, Intel Xeon).", "CCSD(T) of a molecule or a capped cluster in a triple-zeta basis, with MP2 in a quadruple-zeta one, in our DFT code, 3 runs (31 atoms): 246 to 711 s each on 32 vCPUs (Intel Xeon)."]}